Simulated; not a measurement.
{"formula": "ZrCoP", "space_group": "Pnma", "property": "surface energy and work function", "of": {"face": "(0 0 1)", "termination": "Co, with P at 0.36 Å beneath it as cut"}, "method": {"name": "r²SCAN on a slab", "program": "dft", "known_error": "In our r²SCAN tests, work functions were 0.2 eV too low on average and up to 0.7 (37 faces of 16 crystals), and five elements' mean surface energies within 21% of measurement; compounds' are untested."}, "notes": ["The slab has no spin, so any moment that Co would take up at the face is left out.", "The surface stress is rough: in our test on one face of a metal, it went from 0.8 to 1.9 N/m with the mesh and the thickness.", "The slab is bare and stoichiometric. A learned potential (PET-OMat) chose its cut and starting positions, from which r²SCAN relaxed it. A reconstruction may have been missed, and no other thickness was tried."], "values": {"surface_energy_J_per_m2": 2.25, "work_function_eV": 4.07, "tensile_surface_stress_averaged_over_directions_N_per_m": 1.4, "outer_atoms_move_out_from_slab_middle_A": {"Co": -0.34}}, "structure": {"cell": {"a": 6.317, "b": 3.685, "c": 7.109}, "sites": [["Zr", "4c", 0.0174, 0.25, 0.1843], ["Co", "4c", 0.137, 0.25, 0.5605], ["P", "4c", 0.276, 0.25, 0.8889]], "relaxed_in": "r²SCAN", "starting_structure": "a calculated one from the Materials Project", "slab": {"atoms": 24, "thickness_A": 14.2, "surface_cell": {"a": 3.68, "b": 6.32, "gamma": 90.0}}}, "ground_state": {"method": "r²SCAN", "program": "dft", "energy_above_hull_meV_per_atom": 0, "magnetic_order": "none"}, "notes_on_the_results": {"notes": ["The cut breaks 17.2 Co–P (2.28 Å), 17.2 Zr–Co (2.78 to 2.97 Å), 8.6 Co–Co (2.67 Å), 8.6 Zr–P (2.66 Å) and 8.6 Zr–Zr (3.21 Å) bonds per nm², for the two new faces together."]}, "run_times": {"this_property": ["The learned potential PET-OMat, first guess at the structure, which DFT may not use (12 atoms): 10 s on 4 vCPUs (AMD EPYC).", "The learned potential PET-OMat, screening and relaxations of candidate slabs, 3 runs (at most 112 atoms): from 34 s (1 face) to 3.2 min (13 faces) on 16 vCPUs, summing to 4.6 min.", "r²SCAN relaxation in a fixed cell, 4 runs (cell with vacuum): from 20 s (24 atoms, 60 k-points, 6 steps) to 2.0 min (60 atoms, 24 k-points, 5 steps) on 16 vCPUs (AMD EPYC), summing to 4.0 min.", "r²SCAN single point, 7 runs: from 18 s (12 atoms, 1,320 k-points) to 83 s (60 atoms, 48 k-points, cell with vacuum) on 16 vCPUs (AMD EPYC), summing to 4.6 min.", "Together these used 3.5 vCPU-hours.", "These runs were for 4 cuts of its faces together."]}}